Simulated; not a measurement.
{"formula": "Ge4SeS3", "space_group": "P-1", "property": "Seebeck coefficient against doping and temperature", "of": {"carriers": "electrons"}, "method": {"name": "Boltzmann equation at a constant relaxation time, on HSE06's bands with spin–orbit coupling, as our own script fitted them to its levels and r²SCAN's", "program": "The DFT code and BoltzTraP2 26.3.1", "known_error": "In our only tests with gaps over 1 eV in r²SCAN, on three oxides and TiCoSb, whose gaps reach 2.2 eV, it fell short of all 14 measured coefficients, typically by a third. Our checks add no k-points between the lines that a note describes, so a value can occasionally be off by several times what they show, above all where many bands cross near an edge, as in a supercell."}, "notes": ["Each mass is that of one parabolic band with as many electrons and the same conductivity or Seebeck coefficient.", "The values without an axis are for grains of all orientations side by side. In so low a symmetry the axes are the conductivity's principal ones, which are found anew at each doping and temperature.", "While one sign of carrier conducts, the coefficient depends on how the relaxation time changes with energy, and not on its length. The second set of values has scattering in proportion to the density of states, which in doped crystals missed measurements by more, nearly always falling short, and sometimes had the wrong sign.", "The highest power factor is sought among the dopings of 10¹⁷ to 10²¹ per cm³ that give the coefficient the carriers' own sign, and leave the Fermi level within 0.5 eV of the gap.", "Doping only moves the Fermi level in the static crystal's bands, which is crude at 10²¹ per cm³. Phonon drag and polarons are left out, and whether the crystal can be so doped or so heated isn't calculated.", "The remaining notes are on the crystal's structure and ground state.", "The gap in r²SCAN+rVV10 is typically 20 to 30% too narrow, by our tests."], "structure": {"cell": {"a": 5.772, "b": 5.772, "c": 11.264, "alpha": 101.97, "beta": 101.65, "gamma": 101.43}, "sites": [["Ge", "2i", 0.114, 0.2517, 0.117], ["Ge", "2i", 0.2436, 0.624, 0.6295], ["Ge", "2i", 0.2426, 0.8628, 0.3712], ["Ge", "2i", 0.3783, 0.2492, 0.8776], ["Se", "2i", 0.2989, 0.2984, 0.3498], ["S", "2i", 0.194, 0.2135, 0.6569], ["S", "2i", 0.2077, 0.6945, 0.1495], ["S", "2i", 0.2967, 0.8087, 0.8512]], "relaxed_in": "r²SCAN+rVV10", "starting_structure": "an ordered model of a disordered alloy, made by putting other elements into a structure from the Materials Project or the Crystallography Open Database and relaxing it with the learned potential PET-OMat"}, "values": {"net_doping_per_cm3": [1e+18, 1e+19, 1e+20, 1e+21], "seebeck_coefficient_microvolt_per_K": {"300 K": [-576, -380, -193, -49], "600 K": [-661, -463, -267, -92], "900 K": [-706, -508, -310, -125]}, "seebeck_coefficient_with_scattering_by_density_of_states_microvolt_per_K": {"300 K": [-506, -312, -147, -35], "600 K": [-614, -417, -227, -65], "900 K": [-664, -466, -270, -90]}, "seebeck_coefficient_by_axis_microvolt_per_K": {"best conducting": {"300 K": [-569, -375, -201, -52], "600 K": [-671, -473, -276, -95], "900 K": [-712, -514, -316, -127]}, "second": {"300 K": [-593, -393, -188, -46], "600 K": [-651, -453, -258, -89], "900 K": [-698, -500, -304, -124]}, "third": {"300 K": [-564, -368, -186, -49], "600 K": [-655, -457, -262, -90], "900 K": [-702, -504, -307, -125]}}, "conductivity_over_relaxation_time_1e18_per_ohm_m_s": {"300 K": [0.066, 0.66, 6.6, 61], "600 K": [0.064, 0.64, 6.4, 59], "900 K": [0.061, 0.6, 6.0, 55]}, "conductivity_over_relaxation_time_by_axis_1e18_per_ohm_m_s": {"best conducting": {"300 K": [0.085, 0.85, 8.7, 89], "600 K": [0.086, 0.86, 8.7, 86], "900 K": [0.085, 0.85, 8.5, 81]}, "second": {"300 K": [0.069, 0.69, 7.0, 57], "600 K": [0.066, 0.65, 6.4, 55], "900 K": [0.06, 0.59, 5.9, 52]}, "third": {"300 K": [0.045, 0.44, 4.2, 37], "600 K": [0.04, 0.4, 3.9, 35], "900 K": [0.037, 0.37, 3.7, 33]}}, "undoped_seebeck_coefficient_microvolt_per_K": {"900 K": -418}, "undoped_seebeck_coefficient_with_scattering_by_density_of_states_microvolt_per_K": {"900 K": -286}, "undoped_seebeck_coefficient_by_axis_microvolt_per_K": {"best conducting": {"900 K": -421}, "second": {"900 K": -575}, "third": {"900 K": -211}}, "undoped_conductivity_over_relaxation_time_1e18_per_ohm_m_s": {"900 K": 0.00079}, "undoped_conductivity_over_relaxation_time_by_axis_1e18_per_ohm_m_s": {"best conducting": {"900 K": 0.0011}, "second": {"900 K": 0.0007}, "third": {"900 K": 0.00055}}, "undoped_carriers_of_each_sign_per_cm3": {"900 K": 9000000000000000.0}, "fermi_level_above_the_conduction_band_bottom_eV": {"300 K": [-0.1, -0.04, 0.03, 0.19], "600 K": [-0.26, -0.14, -0.02, 0.18], "900 K": [-0.45, -0.27, -0.08, 0.16]}, "conductivity_mass_in_electron_masses": {"300 K": [0.43, 0.43, 0.43, 0.46], "600 K": [0.44, 0.44, 0.44, 0.48], "900 K": [0.47, 0.47, 0.47, 0.51]}, "seebeck_mass_in_electron_masses": {"300 K": [1.9, 1.9, 1.9, 1.7], "600 K": [1.8, 1.8, 1.8, 1.6], "900 K": [1.7, 1.7, 1.7, 1.6]}, "highest_power_factor_over_relaxation_time_1e10_W_per_m_K2_s": {"300 K": 27, "600 K": 60, "900 K": 92}, "doping_at_that_power_factor_per_cm3": {"300 K": 2e+20, "600 K": 4e+20, "900 K": 6e+20}, "seebeck_coefficient_at_that_power_factor_microvolt_per_K": {"300 K": -145, "600 K": -156, "900 K": -162}, "gap_of_these_bands_eV": 1.6}, "ground_state": {"method": "r²SCAN+rVV10", "program": "dft", "energy_above_hull_meV_per_atom": 27, "magnetic_order": "none"}, "notes_on_the_results": {"notes": ["The bands are r²SCAN's, corrected by a fit to HSE06's own levels at 40 k-points. Near the edges the fit misses a point that is left out of it by about 6 meV, on average.", "The bands have a gap of 1.60 eV, against a gap of 1.26 eV in r²SCAN with spin–orbit coupling.", "Within 0.3 eV of their bottom, the conduction bands have minima at a point near k = (0.36, 0.35, −0.42) (2 valleys), at Γ (one valley, 0.02 eV higher), at a point near k = (0.38, −0.38, 0.5) (2 valleys, 0.03 eV higher) and at a point near k = (0.38, −0.38, 0.5) (2 valleys, 0.06 eV higher). Here k is in the reciprocal axes of the conventional cell. Valleys with a barrier of under 15 meV between them count as one. Where two bands cross, the interpolation can make the crossing look like a valley.", "The sums count the calculated bands' states within 1.2 eV of the band edges, with BoltzTraP2's limit on the Fermi function's argument (fd._FD_XMAX) set to 60. For the second set, our script finds the mean squared velocity at each energy in bins of 0.005 meV, on up to eight randomly shifted k-meshes.", "BoltzTraP2 interpolated the bands from 1,960 k-points that symmetry leaves distinct, and misses further points near the edges by about 5 meV. The crystal's lattice planes lie up to 10.7 Å apart, so each k-point near a band edge was put on a line of 12 across the zone, at right angles to those planes. As a check, the sums were repeated with lines of half as many, and with a Fourier series that is smoother from one line to the next, each time with other random shifts. That changes the given tables of Seebeck coefficients and conductivities by 1% or less, with a coefficient's size taken as at least 86 μV/K and at most 500.", "The undoped values hang on the gap, and the coefficient above all on the assumption that electrons and holes have the same relaxation time. At 900 K they hold only for a perfect crystal, since a real one's defects can outnumber so few carriers. At 300 and 600 K so few carriers cross the gap that they aren't given."]}, "run_times": {"this_property": ["r²SCAN single point, 2 runs (16 atoms): 17 s (32 k-points) and 72 s (120 k-points) on 4 vCPUs (Intel Xeon).", "r²SCAN single point with band energies (16 atoms, 32 k-points, bands at 139 k-points): 3 s on one H100 GPU.", "r²SCAN single point with band energies, 2 runs (16 atoms, 32 k-points): 23 s (bands at 15 k-points) and 28 s (bands at 52 k-points) on 4 vCPUs (Intel Xeon 6975P-C).", "r²SCAN+SOC single point with band energies, 29 runs (16 atoms, 32 k-points): from 19 s (bands at 10 k-points) to 4.3 min (bands at 81 k-points) on 16 vCPUs, summing to 46 min.", "Gaussian-process model of a hybrid's correction to the bands, 3 runs: 2 s each on 4 vCPUs (AMD EPYC), summing to 6 s.", "HSE06+SOC single point with band energies, 4 runs (16 atoms, 18 k-points, light settings): from 2.0 min (bands at 6 k-points) to 2.1 min (bands at 9 k-points) on 32 vCPUs (AMD EPYC), summing to 8.1 min.", "BoltzTraP2, band interpolation and Boltzmann transport, 3 runs (16 atoms, 13 bands): from 21 s to 26 s (both of those: 1,960 irreducible k-points) on 4 vCPUs (AMD EPYC), summing to 69 s.", "BoltzTraP2, band interpolation and search for valleys (16 atoms, 13 bands, 591 irreducible k-points): 5 s on 4 vCPUs (AMD EPYC).", "Together these used 17 vCPU-hours and 3 s of an H100."]}}